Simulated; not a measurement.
{"formula": "Sc4ZrGa5", "space_group": "P4/mmm", "property": "plasma frequency and Fermi velocity", "method": {"name": "r²SCAN", "program": "The DFT code and BoltzTraP2 26.3.1", "known_error": "In our tests on 28 metals, its plasma frequencies missed the measured ones by 13% in the median and were mostly too high, most of all in the magnets Fe and FeSn, at 1.7 and 2.6 times the measured."}, "notes": ["BoltzTraP2 interpolated the bands from 759 irreducible k-points. The sums over the Fermi surface are at 300 K, without spin–orbit coupling. The plasma frequency is Drude's, unscreened. All electrons are taken to have one mean free path λ, which isn't calculated. Correlations that make electrons heavier are left out.", "These are the figures of the magnetic order that is given, and can change much with that order."], "caution": "The crystal's structure or ground state is in some doubt; see the notes after the results.", "values": {"plasma_frequency_eV": 4.19, "rms_fermi_velocity_1e5_m_per_s": 4.53, "resistivity_times_mean_free_path_1e-16_ohm_m2": 15.3, "lowest_plasma_frequency_eV": 3.12, "highest_plasma_frequency_eV": 4.63, "resistivity_times_mean_free_path_along_best_axis_1e-16_ohm_m2": 12.4, "resistivity_times_mean_free_path_along_worst_axis_1e-16_ohm_m2": 28.4}, "structure": {"cell": {"a": 3.058, "c": 19.865}, "sites": [["Sc", "2g", 0, 0, 0.2007], ["Sc", "2g", 0, 0, 0.4001], ["Zr", "1a", 0, 0, 0], ["Ga", "1d", 0.5, 0.5, 0.5], ["Ga", "2h", 0.5, 0.5, 0.101], ["Ga", "2h", 0.5, 0.5, 0.3006]], "relaxed_in": "r²SCAN", "starting_structure": "a calculated one from the Alexandria database"}, "ground_state": {"method": "r²SCAN", "program": "dft", "energy_above_hull_meV_per_atom": 69, "magnetic_order": "antiferromagnetic", "kind_of_order_is_decided_in_this_method": false}, "notes_on_the_results": {"notes": ["The plasma frequency is 4.63 eV in the ab plane and 3.12 along c, with a root mean square of 4.19. On their own k-mesh, these sums have 0.61 states per eV and atom at the Fermi level.", "The resistivity times λ is 12.4 × 10⁻¹⁶ Ω m² in the ab plane and 28.4 along c, with a harmonic mean of 15.3.", "The remaining notes are on the crystal's structure and ground state.", "The magnetic order is undecided, since the lowest states are too close to rank with confidence. DFT often gives a metal weak moments that the real one lacks, so this one's may not be real."]}, "run_times": {"this_property": ["r²SCAN single point with band energies, 7 runs (10 atoms, 512 k-points, spin-polarised): from 21 s (bands at 63 k-points) to 65 s (bands at 759 k-points) on 16 vCPUs (AMD EPYC), summing to 5.1 min.", "BoltzTraP2, band interpolation and Boltzmann transport, 4 runs (10 atoms, 14 bands): from 11 s (63 irreducible k-points) to 17 s (759 irreducible k-points) on 4 vCPUs (Intel Xeon), summing to 54 s.", "Together these used 85 vCPU-minutes."]}}